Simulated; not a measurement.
{"formula": "Ba3LaRu2O9", "space_group": "P6_3/mmc", "property": "surface energy and band edges", "of": {"face": "(1 0 -1 0)", "termination": "half a plane of Ba2La2, with O at 0.10 Å beneath it as cut"}, "method": {"name": "r²SCAN on a slab, with HSE06 for the band edges that are marked so", "program": "dft", "known_error": "Magnets with a gap are untested, and on ten faces of other crystals ionisation energies were on average 0.8 eV too low in r²SCAN and 0.4 eV off in HSE06, and up to 1.7 and 1.1 too low."}, "notes": ["The slab was started in the crystal's magnetic order, and no other was tried at the face.", "The band edges are the crystal's own, and leave out the face's states in the gap.", "The moments are sizes, for each element's outermost atoms, however deep those lie. Each is within a sphere whose radius is about 0.4 of its atom's shortest bond, so a change in that bond at the face changes the value by that alone.", "The cut leaves half of one plane on each side, and a face that ends in a whole plane can have very different values.", "The cut breaks 22.2 Ba–O (2.77 to 2.99 Å) and 6.7 La–O (2.34 Å) bonds per nm², for the two new faces together.", "The slab's atoms weren't shaken in DFT, so any distortion that orders the orbitals at the face may have been missed. In our tests with a U on six faces whose ions have a choice of orbitals, shaking lowered two surface energies, by 12 and 23%.", "The slab is bare and stoichiometric. A learned potential (PET-OMat) chose its cut and starting positions, from which r²SCAN relaxed it, with its middle held. A reconstruction may have been missed.", "The remaining notes are on the crystal's structure and ground state.", "r²SCAN can choose the wrong magnetic order, or give one to a crystal that really has none."], "caution": "Some of these results are doubtful; see the notes after them.", "values": {"surface_energy_J_per_m2": 1.13, "ionisation_energy_eV": 2.27, "electron_affinity_eV": 1.63, "ionisation_energy_hse06_eV": 2.74, "electron_affinity_hse06_eV": 1.25, "gap_at_face_eV": 0.37, "filled_surface_states_above_valence_top_eV": 0.27, "tensile_surface_stress_averaged_over_directions_N_per_m": 1.6, "outer_atoms_move_out_from_slab_middle_A": {"La": -0.1, "Ba": -0.35}, "moment_within_spheres_of_topmost_atoms_μB": {"Ru": 1.27}, "their_moment_within_spheres_in_the_crystal_μB": {"Ru": 1.35}}, "structure": {"cell": {"a": 5.959, "c": 15.134}, "sites": [["Ba", "2b", 0, 0, 0.25], ["Ba", "4f", "1/3", "2/3", 0.1121], ["La", "2a", 0, 0, 0], ["Ru", "4f", "1/3", "2/3", 0.6654], ["O", "6h", 0.5102, 0.0204, 0.25], ["O", "12k", 0.1777, 0.3554, 0.5965]], "relaxed_in": "r²SCAN", "starting_structure": "a calculated one from the Materials Project", "slab": {"atoms": 120, "thickness_A": 20.6, "surface_cell": {"a": 5.96, "b": 15.13, "gamma": 90.0}}}, "ground_state": {"method": "r²SCAN", "program": "dft", "energy_above_hull_meV_per_atom": 0, "magnetic_order": "antiferromagnetic"}, "notes_on_the_results": {"notes": ["The surface stress isn't converged with thickness: a thinner slab gives 1.3 N/m.", "The remaining notes are on the crystal's structure and ground state.", "Without a U, the gap in r²SCAN of a compound with moments on an open d shell can be several times too narrow.", "The ground state leaves out spin–orbit coupling, which is strong on Ru, and can change or remove the moments, and with them the order and any gap."]}, "run_times": {"this_property": ["The learned potential PET-OMat, first guess at the structure, which DFT may not use (60 atoms): 13 s on 4 vCPUs (AMD EPYC).", "The learned potential PET-OMat, screening and relaxations of candidate slabs, 4 runs: from 1.8 min (at most 96 atoms, 1 face) to 15 min (at most 200 atoms, 6 faces) on 16 vCPUs (AMD EPYC), summing to 21 min.", "r²SCAN single point, 4 runs (spin-polarised, cell with vacuum): from 7.9 min (120 atoms, 60 k-points) to 20 min (300 atoms, 6 k-points) on 32 vCPUs, summing to 53 min.", "r²SCAN single point, 15 runs (spin-polarised): from 28 s (60 atoms, 40 k-points) to 8.3 min (180 atoms, 6 k-points, cell with vacuum) on 16 vCPUs (AMD EPYC), summing to 37 min.", "r²SCAN single point, out of memory, 2 runs (300 atoms, 20 k-points, spin-polarised, cell with vacuum): 13 to 19 s each on 16 vCPUs (AMD EPYC).", "r²SCAN relaxation in a fixed cell, 7 runs (spin-polarised, cell with vacuum): from 1.9 min (60 atoms, 8 k-points, 7 steps) to 16 min (180 atoms, 4 k-points, 12 steps) on 16 vCPUs (AMD EPYC), summing to 42 min.", "r²SCAN relaxation in a fixed cell (300 atoms, 4 k-points, spin-polarised, cell with vacuum, 14 steps): 28 min on 32 vCPUs (Intel Xeon).", "r²SCAN single point with band energies (300 atoms, 6 k-points, bands at 14 k-points, spin-polarised, cell with vacuum): 23 min on 32 vCPUs (AMD EPYC).", "r²SCAN single point with band energies, 5 runs (spin-polarised): from 19 s (60 atoms, 8 k-points, bands at 1 k-point) to 9.3 min (120 atoms, 10 k-points, bands at 18 k-points, cell with vacuum) on 16 vCPUs (AMD EPYC), summing to 25 min.", "HSE06 single point with band energies (60 atoms, 6 k-points, bands at 3 k-points, spin-polarised): 3.9 min on 32 vCPUs (Intel Xeon).", "HSE06 single point, 3 runs (60 atoms, 6 k-points, spin-polarised, cell with vacuum): 5.8 to 8.7 min each on 16 vCPUs (AMD EPYC), summing to 22 min.", "Together these used 97 vCPU-hours.", "These runs were for 7 cuts of its faces together."]}}